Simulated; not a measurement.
{"formula": "CaCuSi", "space_group": "Imm2", "property": "relaxed structure and formation energy", "method": {"name": "r²SCAN", "program": "dft", "known_error": "On alloys and other crystals with few anions or none in our tests, it missed measured formation enthalpies by 0.05 eV per atom and volumes by 1.5% on average. Its competing phases and elements may have used any of our builds. Put on one zero, their energies agreed within 0.13 meV per atom in nine of ten, but about one magnetic run in fifty ended in another state."}, "notes": ["A learned potential took the relaxation's first steps, and DFT finished it. No distortion of lower symmetry was looked for, except any that an order of spins or orbitals brings, so the crystal may be unstable against one.", "The hull is built from a list of measured and predicted phases of these elements, in the same method. Most of those were relaxed by a learned potential and then loosely by DFT, which in a few left the potential's cell as it was.", "In our tests the cohesive energies of 22 transition metals missed by 0.4 eV per atom on average, and a compound carries its elements' errors in proportion.", "The states at the Fermi level are averaged over about 0.1 eV.", "A label such as Ca1 counts that element's sites, in the structure's order.", "The formation energy is relative to fcc Ca, fcc Cu and diamond Si."], "structure": {"cell": {"a": 4.254, "b": 21.074, "c": 7.32}, "sites": [["Ca", "2a", 0, 0, 0], ["Ca", "2b", 0, 0.5, 0.1021], ["Ca", "4d", 0, 0.1651, 0.0985], ["Ca", "4d", 0, 0.3314, 0.0031], ["Cu", "4d", 0, 0.0686, 0.3878], ["Cu", "4d", 0, 0.2271, 0.7217], ["Cu", "4d", 0, 0.3932, 0.3808], ["Si", "4d", 0, 0.1019, 0.7126], ["Si", "4d", 0, 0.2688, 0.3908], ["Si", "4d", 0, 0.4399, 0.7183]], "relaxed_in": "r²SCAN", "before_relaxation": {"source": "a calculated one from the Alexandria database", "space_group": "Imm2", "cell": {"a": 4.281, "b": 21.137, "c": 7.366}, "sites": [["Ca", "2a", 0, 0, 0], ["Ca", "2b", 0, 0.5, 0.1027], ["Ca", "4d", 0, 0.1655, 0.0992], ["Ca", "4d", 0, 0.3318, 0.0033], ["Cu", "4d", 0, 0.0681, 0.3876], ["Cu", "4d", 0, 0.2274, 0.7221], ["Cu", "4d", 0, 0.3938, 0.382], ["Si", "4d", 0, 0.1021, 0.7134], ["Si", "4d", 0, 0.2687, 0.3914], ["Si", "4d", 0, 0.4398, 0.7173]]}}, "values": {"formation_energy_eV_per_atom": -0.434, "energy_above_hull_meV_per_atom": 2, "cohesive_energy_eV_per_atom": 3.98, "band_gap_eV": 0.0, "states_at_fermi_level_per_eV_per_atom": 0.33, "unenhanced_sommerfeld_coefficient_mJ_per_K2_per_mol_of_atoms": 0.78, "density_g_per_cm3": 4.0, "volume_Å3_per_atom": 18.23, "magnetic_order": "none", "dimensions_of_bonding": 3, "is_polar": true, "nearest_neighbours_Å": {"Cu–Si": 2.46, "Ca–Cu": 2.93, "Ca–Si": 2.95}, "neighbours": {"Ca1": "6 Si (4 at 2.95 and 2 at 3.01 Å), 6 Cu (2 at 3.18 and 4 at 3.22 Å) and 4 Ca (2 at 3.55 and 2 at 3.61 Å)", "Ca2 and Ca4": "6 Cu at 2.93 to 3.11 Å, 6 Si at 2.97 to 3.13 Å and 4 Ca at 3.57 to 3.65 Å", "Ca3": "6 Cu at 2.93 to 3.24 Å, 6 Si at 2.96 to 3.19 Å and 4 Ca (1 at 3.55, 1 at 3.57 and 2 at 3.65 Å)", "Cu1": "3 Si (2 at 2.47 and 1 at 2.48 Å), 1 Cu at 2.89 Å and 6 Ca at 2.94 to 3.18 Å", "Cu2 and Cu3": "4 Si at 2.46 to 2.66 Å and 6 Ca at 2.93 to 3.24 Å", "Si1 and Si2": "4 Cu at 2.46 to 2.64 Å and 6 Ca at 2.96 to 3.13 Å", "Si3": "3 Cu (2 at 2.47 and 1 at 2.66 Å), 1 Si at 2.53 Å and 6 Ca at 2.95 to 3.19 Å"}, "lowest_mixture_of_other_formulas": [{"formula": "CaCu2Si", "space_group": "P6_3/mmc", "share_of_atoms": 0.583, "formation_energy_eV_per_atom": -0.344, "structure_is_from": "Alexandria"}, {"formula": "Ca2CuSi3", "space_group": "Fmmm", "share_of_atoms": 0.25, "formation_energy_eV_per_atom": -0.568, "structure_is_by_analogy": true}, {"formula": "Ca5Si3", "space_group": "I4/mcm", "share_of_atoms": 0.167, "formation_energy_eV_per_atom": -0.564, "structure_is_from": "the Materials Project"}], "energy_above_that_mixture_meV_per_atom": 2}, "notes_on_the_results": {"notes": ["Another structure of this formula, one from the Materials Project in space group P-6m2, lies 12 meV per atom above the crystal.", "The relaxed crystal is itself among the listed phases, one built by analogy with a form of CaCuSn.", "No lower state came from starting with parallel or opposed spins."]}, "run_times": {"relaxation_and_ground_state": ["The learned potential PET-MAD, first guess at the structure, which DFT may not use (18 atoms): 11 s on 4 vCPUs (AMD EPYC).", "r²SCAN single point, 3 runs (18 atoms): from 23 s (135 k-points, light settings) to 37 s (36 k-points, spin-polarised) on 4 vCPUs (AMD EPYC), summing to 89 s.", "r²SCAN single point, 9 runs: from 16 s (18 atoms, 135 k-points, spin-polarised, light settings) to 35 s (36 atoms, 60 k-points, spin-polarised, light settings) on 16 vCPUs (AMD EPYC), summing to 3.6 min.", "r²SCAN relaxation (18 atoms, 135 k-points, 5 steps): 22 s on 16 vCPUs (AMD EPYC).", "r²SCAN single point with band energies (18 atoms, 200 k-points, bands at 142 k-points): 45 s on 16 vCPUs (AMD EPYC).", "Together these used 82 vCPU-minutes."]}}